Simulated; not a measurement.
{"formula": "La3Au2Zn4", "space_group": "C2/m", "property": "optical response and colour of a metal", "method": {"name": "r²SCAN", "program": "dft", "known_error": "In our tests on 21 metals, its reflectance near 633 nm missed the measured one by 4 percentage points in the median, but by 19 to 28 in copper, TiN and AuAl₂, and in an earlier test by 38 in VN."}, "notes": ["The spectrum is that of independent particles, without local fields or spin–orbit coupling. The free electrons' damping isn't calculated, but taken as 0.1 eV. The transitions between bands are smeared by 0.1 eV, and their lifetimes, which would smooth peaks and dips, are left out.", "A reflectance is a flat surface's at normal incidence, and the colour is that of its mirror reflection in daylight. They and ε are means over polarisations. The film is free-standing and has that mean ε, and the sunlight is AM1.5G. The sphere is far smaller than the wavelength, and a value for a range is a mean over photon energy.", "r²SCAN puts the filled d bands of Au too high, so any transitions from them begin too low, in a true metal by some tenths of an eV. r²SCAN misplaces the f levels of La, so the transitions from or to them are unreliable.", "The lowest plasmon is taken as the first energy at which ε₁ rises through zero with an ε₂ under 2, or under 5 if that zero is sharp. The strongest peak of energy loss can lie far higher. Over 8 eV ε₁ often grazes zero, so the plasmon can be many eV wide, and another zero could have counted. Its energy hasn't been tested against measurement."], "structure": {"cell": {"a": 10.989, "b": 4.595, "c": 8.845, "beta": 111.56}, "sites": [["La", "2a", 0, 0, 0], ["La", "4i", 0.3281, 0, 0.3373], ["Au", "4i", 0.3938, 0, 0.7268], ["Zn", "4i", 0.0429, 0, 0.3821], ["Zn", "4i", 0.2728, 0, 0.9444]], "relaxed_in": "r²SCAN", "starting_structure": "a calculated one from the Alexandria database"}, "values": {"unscreened_plasma_energy_of_free_electrons_eV": 3.99, "least_unscreened_plasma_energy_over_polarisations_eV": 3.66, "polarisation_of_plasmon_and_onset": "in the direction in which the crystal conducts best", "lowest_plasmon_eV": 12.29, "interband_onset_eV": null, "reflectance_percent": {"450 nm": 52, "550 nm": 64, "633 nm": 67, "650 nm": 68}, "permittivity_at_633_nm": {"ε1": -10, "ε2": 13}, "interband_ε2": {"0.5 eV": 76, "0.75 eV": 55, "1 eV": 40, "1.25 eV": 30, "1.5 eV": 25, "2 eV": 13, "3 eV": 6.4, "5 eV": 7.5}, "plasmonic_quality_−ε1/ε2_at_633_nm": 0.79, "colour_CIELAB": {"L*": 84, "a*": -2, "b*": 11, "C*": 11}, "sunlight_absorbed_by_an_opaque_piece_percent": 33, "daylight_through_a_10_nm_film_percent": 36, "width_of_hyperbolic_range_eV": 0.0, "absorption_of_a_small_sphere_in_water_um2_per_um3": {"400 to 700 nm": 29, "700 to 1350 nm": 4.3}, "mean_interband_ε2_from_800_to_2500_nm": 43}, "ground_state": {"method": "r²SCAN", "program": "dft", "energy_above_hull_meV_per_atom": 13, "magnetic_order": "none"}, "notes_on_the_results": {"notes": ["The free electrons' plasma energy is 3.99 eV (4.2 along b, 4.1 at 33° from c and 3.7 at 55° from a). The plasmon is given for light polarised in the direction in which the crystal conducts best. That polarisation's ε₁ first rises through zero at 3.60 eV, but with an ε₂ of 4.3 that is too damped to count as a plasmon. With such a loss a zero counts only if its width is under a fifth of its energy, and this one's width is 1.17 eV. The lowest zero that is sharp, or has little loss, is the plasmon at 12.29 eV.", "Up to 8 eV, the mean ε₂ of the transitions between bands has a local peak of 8.0 at 4.6 eV. For light polarised in the direction in which the crystal conducts best, the ε₂ of the transitions between bands is already over 1 at 0.3 eV, the lowest energy that is looked at, so no onset is given. A clear window, in which it stays under 1 just above the plasmon, is looked for only where the plasmon lies under 5 eV.", "At 633 nm, depending on the polarisation, the reflectance runs from 64 to 69%, a contrast of 5 points.", "Between 0.5 and 5 eV, a small sphere of it in water absorbs with its most prominent peak at 3.52 eV, where its cross-section for each volume is 55 μm² per μm³ and ε is −0.54 + 4.6i for the polarisation that absorbs most. The sphere's plasmon needs ε₁ near −3.5 and a small ε₂.", "From 3.54 eV to 4.16 eV, ε₁ is negative for one polarisation and positive for another, and that is the widest of several such stretches. But to count as hyperbolic it has to be larger in size than ε₂ in both, and no such range is 0.05 eV wide. Within that stretch it comes nearest at 3.73 eV, where ε is −2.2 + 5.5i at 46° from a and 1.7 + 4.1i at 25° from c."]}, "run_times": {"this_property": ["r²SCAN single point with independent-particle optics (9 atoms, 288 k-points, 156 bands, k·p interpolation between the k-points): 2.5 min on 4 vCPUs (AMD EPYC)."]}}